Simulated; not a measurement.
{"formula": "Sr10Nb5O14N5", "space_group": "C2/m", "property": "plasma frequency and Fermi velocity", "method": {"name": "r²SCAN", "program": "The DFT code and BoltzTraP2 26.3.1", "known_error": "In our tests on 28 metals, its plasma frequencies missed the measured ones by 13% in the median and were mostly too high, most of all in the magnets Fe and FeSn, at 1.7 and 2.6 times the measured."}, "notes": ["BoltzTraP2 interpolated the bands from 904 irreducible k-points. The sums over the Fermi surface are at 300 K, without spin–orbit coupling. The plasma frequency is Drude's, unscreened. All electrons are taken to have one mean free path λ, which isn't calculated. Correlations that make electrons heavier are left out.", "These are the figures of the magnetic order that is given, and can change much with that order.", "The remaining notes are on the crystal's structure and ground state.", "Without a U, r²SCAN can turn an insulating oxide or halide with moments into a metal.", "r²SCAN can give a metal moments that are too large, or that the real one lacks, and can choose the wrong order."], "caution": "Some of these results are doubtful; see the notes after them.", "values": {"plasma_frequency_eV": 1.78, "rms_fermi_velocity_1e5_m_per_s": 5.6, "resistivity_times_mean_free_path_1e-16_ohm_m2": 91.9, "lowest_plasma_frequency_eV": 0.03, "highest_plasma_frequency_eV": 2.71, "resistivity_times_mean_free_path_along_best_axis_1e-16_ohm_m2": 43.1, "resistivity_times_mean_free_path_along_worst_axis_1e-16_ohm_m2": null, "spin_polarisation_of_current_percent": 1}, "structure": {"cell": {"a": 12.655, "b": 12.664, "c": 8.964, "beta": 134.35}, "sites": [["Sr", "4g", 0, 0.3566, 0], ["Sr", "8j", 0.0988, 0.144, 0.4015], ["Sr", "8j", 0.2031, 0.353, 0.8015], ["Nb", "2a", 0, 0, 0], ["Nb", "4i", 0.1987, 0, 0.8007], ["Nb", "4i", 0.4003, 0, 0.6019], ["O", "4g", 0, 0.1622, 0], ["O", "4i", 0.0918, 0, 0.8885], ["O", "4i", 0.3065, 0, 0.7053], ["O", "8j", 0.0918, 0.3401, 0.4099], ["O", "8j", 0.2047, 0.1598, 0.7978], ["N", "2c", 0, 0, 0.5], ["N", "4i", 0.2063, 0, 0.2983], ["N", "4i", 0.3965, 0, 0.1095]], "relaxed_in": "r²SCAN", "starting_structure": "a calculated one from the Materials Project"}, "ground_state": {"method": "r²SCAN", "program": "dft", "energy_above_hull_meV_per_atom": 100, "magnetic_order": "ferromagnetic"}, "notes_on_the_results": {"notes": ["The plasma frequency is 2.71 eV at 14° from the normal to the bc plane, 1.48 at 14° from c and 0.03 along b, with a root mean square of 1.78.", "The resistivity times λ is 43.1 × 10⁻¹⁶ Ω m² at 9° from the normal to the bc plane, 106 at 9° from c and over 100000 along b, with a harmonic mean of 91.9. A product of over 999 isn't given as a value, since it is only rough, and the k-mesh's noise can make it far too low.", "The mean plasma frequency is 1.27 eV for the majority spin and 1.25 eV for the minority spin, which add in squares. In these sums the two spins have 0.03 and 0.03 states per eV and atom, with root-mean-square velocities of 5.87 and 5.36 × 10⁵ m/s. With one relaxation time, the current's spin polarisation is 1%, in favour of the majority spin.", "A plasma frequency under 0.2 eV may be mostly the k-mesh's noise.", "The remaining notes are on the crystal's structure and ground state.", "The ground state's Fermi level lies about 1.0 eV above a gap of about 0.6 eV, with 2 electrons between them for every 34 atoms."]}, "run_times": {"this_property": ["r²SCAN single point with band energies, 8 runs (34 atoms, 192 k-points, spin-polarised): from 70 s (bands at 46 k-points) to 4.7 min (bands at 320 k-points) on 16 vCPUs (AMD EPYC), summing to 26 min.", "BoltzTraP2, band interpolation and Boltzmann transport, 4 runs (34 atoms, 7 bands): from 3 s (46 irreducible k-points) to 6 s (904 irreducible k-points) on 4 vCPUs (Intel Xeon), summing to 15 s.", "Together these used 7.0 vCPU-hours."]}}